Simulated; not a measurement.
{"formula": "MgZr3N", "space_group": "Cmcm", "property": "relaxed structure and formation energy", "method": {"name": "r²SCAN", "program": "dft", "known_error": "On compounds other than oxides and halides in our tests, it missed measured formation enthalpies by 0.06 eV per atom and volumes by 1.6% on average. Its competing phases and elements may have used one too. Put on one zero, their energies agreed within 0.13 meV per atom in nine of ten, but about one magnetic run in fifty ended in another state."}, "notes": ["A learned potential took the relaxation's first steps, and DFT finished it. No distortion of lower symmetry was looked for, except any that an order of spins or orbitals brings, so the crystal may be unstable against one.", "The hull is built from a list of measured and predicted phases of these elements, in the same method. Most of those were relaxed by a learned potential and then loosely by DFT, which in a few left the potential's cell as it was.", "In our tests the cohesive energies of 22 transition metals missed by 0.4 eV per atom on average, and a compound carries its elements' errors in proportion.", "The states at the Fermi level are averaged over about 0.1 eV.", "A label such as Zr1 counts that element's sites, in the structure's order.", "The formation energy is relative to hcp Mg, ω-Zr (lower in r²SCAN than its usual form) and N₂ molecules.", "Our list of phases has no other structure of this formula, so none was compared."], "structure": {"cell": {"a": 3.32, "b": 12.199, "c": 9.229}, "sites": [["Mg", "4c", 0, 0.2565, 0.25], ["Zr", "4c", 0, 0.9697, 0.25], ["Zr", "8f", 0, 0.3805, 0.5338], ["N", "4a", 0, 0, 0]], "relaxed_in": "r²SCAN", "before_relaxation": {"source": "a calculated one from the Alexandria database", "space_group": "Cmcm", "cell": {"a": 3.331, "b": 12.234, "c": 9.264}, "sites": [["Mg", "4c", 0, 0.2565, 0.25], ["Zr", "4c", 0, 0.9702, 0.25], ["Zr", "8f", 0, 0.38, 0.5335], ["N", "4a", 0, 0, 0]]}}, "values": {"formation_energy_eV_per_atom": -0.804, "energy_above_hull_meV_per_atom": 33, "cohesive_energy_eV_per_atom": 5.52, "band_gap_eV": 0.0, "states_at_fermi_level_per_eV_per_atom": 0.47, "unenhanced_sommerfeld_coefficient_mJ_per_K2_per_mol_of_atoms": 1.1, "density_g_per_cm3": 5.55, "volume_Å3_per_atom": 18.69, "magnetic_order": "none", "dimensions_of_bonding": 3, "is_polar": false, "nearest_neighbours_Å": {"Zr–N": 2.23, "Mg–Zr": 3.02}, "neighbours": {"Mg": "9 Zr (2 at 3.02, 6 at 3.09 and 1 at 3.50 Å) and 2 Mg at 3.32 Å", "Zr1": "2 N at 2.34 Å (162° apart), 3 Mg (2 at 3.09 and 1 at 3.50 Å) and 10 Zr (4 at 3.17, 4 at 3.29 and 2 at 3.32 Å)", "Zr2": "2 N at 2.23 Å (96° apart), 9 Zr at 2.98 to 3.64 Å and 3 Mg (1 at 3.02 and 2 at 3.09 Å)", "N": "6 Zr (4 at 2.23 and 2 at 2.34 Å) [NZr₆ octahedron, angles 84 to 96°]"}, "lowest_mixture_of_other_formulas": [{"formula": "Zr2N", "space_group": "P4_2/mnm", "share_of_atoms": 0.6, "formation_energy_eV_per_atom": -1.38, "structure_is_from": "the Materials Project"}, {"formula": "MgZr", "space_group": "P4/nmm", "share_of_atoms": 0.4, "formation_energy_eV_per_atom": -0.023, "structure_is_from": "OQMD"}], "energy_above_that_mixture_meV_per_atom": 33}, "notes_on_the_results": {"notes": ["The relaxed crystal is itself among the listed phases, one built by analogy with a form of Zr₃ZnN.", "No lower state came from starting with parallel or opposed spins."]}, "run_times": {"relaxation_and_ground_state": ["The learned potential PET-MAD, first guess at the structure, which DFT may not use (10 atoms): 11 s on 4 vCPUs (Intel Xeon).", "r²SCAN single point, 9 runs (10 atoms): from 12 s (192 k-points, light settings) to 36 s (180 k-points, spin-polarised, light settings) on 4 vCPUs (AMD EPYC), summing to 3.6 min.", "r²SCAN single point, 3 runs (spin-polarised, light settings): from 12 s (10 atoms, 180 k-points) to 21 s (20 atoms, 96 k-points) on 16 vCPUs (AMD EPYC), summing to 51 s.", "r²SCAN relaxation, 2 runs (10 atoms): 12 s (180 k-points, 6 steps) and 12 s (450 k-points, 4 steps) on 16 vCPUs (AMD EPYC).", "r²SCAN single point with band energies (10 atoms, 288 k-points, bands at 242 k-points): 12 s on 16 vCPUs (AMD EPYC).", "Together these used 39 vCPU-minutes."]}}